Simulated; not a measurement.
{"formula": "CsGdO2", "space_group": "R-3m", "property": "magnetocrystalline anisotropy and orbital moments", "method": {"name": "r²SCAN with spin–orbit coupling, in the projected form, by second variation, and then self-consistently", "program": "dft", "known_error": "On insulators of Gd and Eu in our tests, the results that passed our checks missed the measured anisotropy by up to 0.4 meV for each such atom. r²SCAN has no unique form for spins that can tilt. On 60 random magnets with small cells, in the DFT code but with older PAW data and coarser k-meshes, the spin–orbit part in its multicollinear form, which we trust less, differed from the projected form's by a median of 21%, and had the other sign for 6."}, "notes": ["These values belong to the calculated collinear order, which may well not be the real one, and another order would have others.", "A half-filled f shell has next to no orbital moment, so its own anisotropy is small. In our tests on gadolinium and on compounds of it and of europium, the results that passed our checks missed the measured anisotropy by up to 0.4 meV for each such atom in insulators, in r²SCAN, and by up to 1.8 in metals, in PBEsol.", "The anisotropy is for 0 K, and includes the dipolar energy. We haven't tested the orbital moments against measurements.", "The remaining notes are on the crystal's structure and ground state.", "The gap in r²SCAN is typically 20 to 30% too narrow, by our tests.", "r²SCAN can choose the wrong magnetic order, or give one to a crystal that really has none."], "structure": {"cell": {"a": 3.588, "c": 20.594}, "sites": [["Cs", "3a", 0, 0, 0], ["Gd", "3b", 0, 0, 0.5], ["O", "6c", 0, 0, 0.2221]], "relaxed_in": "r²SCAN", "starting_structure": "a calculated one from the Alexandria database"}, "values": {"anisotropy_constant_MJ_per_m3": 0.063, "anisotropy_energy_meV_per_magnetic_atom": 0.03, "easy_axis": "a", "hard_axis": "[0.50 1 −0.01]", "direction_is_clear_of_the_known_error": false, "orbital_moments_μB": {"spins along a": {"Gd": 0.016}, "spins along [0.17 0.33 1]": {"Gd": 0.018}}}, "ground_state": {"method": "r²SCAN", "program": "dft", "energy_above_hull_meV_per_atom": 0, "magnetic_order": "antiferromagnetic"}, "notes_on_the_results": {"notes": ["In the calculated order, spins are opposed in 2/3 of the Gd–Gd pairs at 3.59 Å. The real crystal's pattern can be another.", "Spin–orbit coupling is added to the collinear state by second variation, and then self-consistently. In r²SCAN the spin moments within atomic spheres are Gd ±6.87 μB. Without spin–orbit coupling, and on a rough k-mesh, the gap is about 3.0 eV. With the coupling, the narrowest in the self-consistent runs is 2.94 eV.", "The easiest direction comes out as a. Spins along [0.17 0.33 1] cost 0.0299 meV per magnetic atom more, and along [0.50 1 −0.01], the hardest, 0.3086. The barrier between the first two is K = 0.063 MJ/m³. K is less than semilocal functionals can miss by for half-filled f shells, so which direction is easier isn't settled. The order has less symmetry than the crystal, and this is for the domain whose spins are reversed by the shortest step along [110] and kept by that along a.", "In meV per magnetic atom, the energy along [0.17 0.33 1] less that along a is made of −0.045 from spin–orbit coupling in second variation, +0.010 from making it self-consistent and +0.065 from the dipolar fields between the atoms (without a sample's shape). Half the change in each element's spin–orbit energy is Cs −0.002, Gd +0.001, O −0.008. That splits what two elements cause together equally between them, and would add up to the first part if second order were exact. Here the shares add up to −0.009, which is far from it, so they are at best a rough guide to which element causes the anisotropy.", "Orbital moments are means over a site's atoms, projected on orthogonalised (Löwdin) atomic orbitals, in second variation, and positive where parallel to the atom's spin.", "The dipolar part is summed over the spin density of the run without spin–orbit coupling. It leaves out each atom's field on itself, taking an atom to be all the points that lie nearest to it. With touching spheres as the atoms, it would be +0.062 meV per magnetic atom, in place of +0.065.", "In its projected form, r²SCAN sees the spin density only along the direction that is being tested, so a tilt of the spins away from that direction has no exchange field.", "The finest k-mesh has 640 points, with a smearing of 0.05 eV. The directions are compared by their free energies at that smearing. The PAW data and the cutoff, of 594 eV, are the defaults of the DFT code."]}, "run_times": {"this_property": ["r²SCAN single point (8 atoms, 80 k-points, spin-polarised): 8 s on 8 vCPUs (Intel Xeon).", "NumPy and SciPy, dipolar sum over the spin density: 2 s on 8 vCPUs (Intel Xeon).", "r²SCAN single point with force-theorem magnetic anisotropy, continued from the converged state, 2 runs (8 atoms, 80 k-points, spin-polarised): 26 s and 92 s (640-point k-mesh for the non-self-consistent bands) on 8 vCPUs (Intel Xeon).", "r²SCAN+SOC single point, 4 runs (8 atoms, 640 k-points, non-collinear): 3.0 to 3.6 min each on 8 vCPUs (Intel Xeon), summing to 13 min.", "Together these used 2.0 vCPU-hours."]}}